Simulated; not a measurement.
{"material": "V3B4", "structure_type": "space group Immm", "space_group": "Immm (71)", "method": "Plane-wave PAW DFT, on a perfect, fully ordered crystal. r²SCAN, PBEsol and RPBE each relaxed it at 0 K within its space group, and searched its primitive cell for a lower electronic or magnetic state. Each keeps its own lattice. The main method is r²SCAN, whose lattice and moments any further method takes, with no such search. Spin–orbit coupling is left out unless it's named. Each film or square line is a flawless single crystal at 295 K, with the bulk's bands, and with walls that are assumed to scatter every electron diffusely. Grain boundaries, liners, surface states and confinement are left out, so the narrowest widths only show that model's limit. It's solved in the relaxation-time approximation, in which each state takes the transport time of the nearest patch of the Fermi surface in the bulk's full Boltzmann solution for scattering by phonons. A mean is over 192 evenly spread orientations, as for long grains in series.", "lab_check": "This model passed its lab check on elemental metals' films. With diffuse faces the main method differed from 16 measured rises in resistivity of thin single-crystal films, of 6 elemental metals and nearly all from one laboratory, by 39% on average (12 too low), where our limit for passing is 50%, and gave about half of the one magnet's. It differed from 12 less certain values by a factor of 1.5 on average. An earlier study of this model missed a stricter limit on more films. Lines are unchecked. No compound has a firm check.", "conventional_cell_by_method": {"r²SCAN": {"a_A": 2.9674, "b_A": 3.0253, "c_A": 13.152}, "PBEsol": {"a_A": 2.9593, "b_A": 3.0051, "c_A": 13.1191}, "RPBE": {"a_A": 2.994, "b_A": 3.0602, "c_A": 13.2782}}, "primitive_cell_in_r²SCAN": {"vectors_A": [[-1.4837, 1.5126, 6.576], [1.4837, -1.5126, 6.576], [1.4837, 1.5126, -6.576]], "fractional_sites": [["V", 0.0, 0.0, 0.0], ["V", 0.1875, 0.6875, 0.5], ["V", 0.8125, 0.3125, 0.5], ["B", 0.4344, 0.4344, 0.0], ["B", 0.5656, 0.5656, 0.0], ["B", 0.3633, 0.8633, 0.5], ["B", 0.6367, 0.1367, 0.5]]}, "largest_difference_from_a_fuller_solution_on_the_Cartesian_axes_at_5_to_20_nm_percent": {"r²SCAN": 1.0, "PBEsol": 0.9, "RPBE": 1.0}, "widths_nm": [2, 3, 4, 5, 7, 10, 15, 20, 30, 50], "mean_resistivity_uohm_cm": {"r²SCAN": {"bulk": 10.1, "film": [30.5, 24.4, 21.1, 19.0, 16.6, 14.6, 13.1, 12.3, 11.5, 10.9], "line": [55.7, 40.7, 33.1, 28.5, 23.2, 19.1, 16.0, 14.4, 12.9, 11.7]}, "PBEsol": {"bulk": 9.08, "film": [28.5, 22.7, 19.6, 17.6, 15.3, 13.4, 11.9, 11.2, 10.4, 9.85], "line": [52.8, 38.4, 31.2, 26.7, 21.6, 17.8, 14.7, 13.2, 11.8, 10.6]}, "RPBE": {"bulk": 10.7, "film": [31.2, 25.1, 21.7, 19.7, 17.2, 15.2, 13.7, 12.9, 12.1, 11.5], "line": [56.4, 41.4, 33.7, 29.1, 23.8, 19.7, 16.6, 15.0, 13.5, 12.3]}}, "least_and_most_of_the_orientations_tried_in_r²SCAN_uohm_cm": {"film": {"5 nm": [14.4, 23.9], "10 nm": [11.6, 17.6], "20 nm": [10.1, 14.2]}, "line": {"5 nm": [22.5, 33.9], "10 nm": [15.8, 22.1], "20 nm": [12.1, 16.3]}}, "by_top_face_in_r²SCAN_uohm_cm": {"(001), with the current along [100]": {"film": {"5 nm": 14.4, "10 nm": 11.6, "20 nm": 10.1}, "line": {"5 nm": 24.2, "10 nm": 16.1, "20 nm": 12.1}}, "(001), with the current at right angles to [100]": {"film": {"5 nm": 18.8, "10 nm": 15.2, "20 nm": 13.2}, "line": {"5 nm": 32.3, "10 nm": 21.7, "20 nm": 16.2}}, "(100), with the current along [010]": {"film": {"5 nm": 23.9, "10 nm": 17.6, "20 nm": 14.2}, "line": {"5 nm": 32.3, "10 nm": 21.7, "20 nm": 16.2}}, "(100), with the current at right angles to [010]": {"film": {"5 nm": 20.7, "10 nm": 15.6, "20 nm": 12.9}, "line": {"5 nm": 29.3, "10 nm": 19.8, "20 nm": 15.0}}, "(010), with the current along [100]": {"film": {"5 nm": 17.5, "10 nm": 13.0, "20 nm": 10.6}, "line": {"5 nm": 24.2, "10 nm": 16.1, "20 nm": 12.1}}, "(010), with the current at right angles to [100]": {"film": {"5 nm": 20.2, "10 nm": 15.3, "20 nm": 12.8}, "line": {"5 nm": 29.3, "10 nm": 19.8, "20 nm": 15.0}}, "(110), with the current along [1-10]": {"film": {"5 nm": 16.8, "10 nm": 13.4, "20 nm": 11.6}, "line": {"5 nm": 24.7, "10 nm": 17.2, "20 nm": 13.4}}, "(110), with the current at right angles to [1-10]": {"film": {"5 nm": 18.7, "10 nm": 14.8, "20 nm": 12.7}, "line": {"5 nm": 28.9, "10 nm": 19.6, "20 nm": 14.8}}, "(101), with the current along [010]": {"film": {"5 nm": 23.6, "10 nm": 17.5, "20 nm": 14.2}, "line": {"5 nm": 32.4, "10 nm": 21.7, "20 nm": 16.2}}, "(101), with the current at right angles to [010]": {"film": {"5 nm": 20.5, "10 nm": 15.5, "20 nm": 12.9}, "line": {"5 nm": 30.0, "10 nm": 19.9, "20 nm": 15.0}}, "(011), with the current along [100]": {"film": {"5 nm": 17.3, "10 nm": 12.9, "20 nm": 10.6}, "line": {"5 nm": 24.2, "10 nm": 16.1, "20 nm": 12.1}}, "(011), with the current at right angles to [100]": {"film": {"5 nm": 19.9, "10 nm": 15.3, "20 nm": 12.8}, "line": {"5 nm": 29.9, "10 nm": 20.0, "20 nm": 15.1}}, "(111), with the current along [1-10]": {"film": {"5 nm": 17.0, "10 nm": 13.5, "20 nm": 11.6}, "line": {"5 nm": 24.7, "10 nm": 17.2, "20 nm": 13.4}}, "(111), with the current at right angles to [1-10]": {"film": {"5 nm": 19.4, "10 nm": 15.1, "20 nm": 12.7}, "line": {"5 nm": 29.4, "10 nm": 19.8, "20 nm": 14.9}}}, "mean_resistivity_of_a_10_nm_line": {"range_across_methods_as_percent_of_their_mean": 10.0, "over_copper's_in_the_same_functional": {"r²SCAN": 2.35, "PBEsol": 2.21, "RPBE": 2.27}}, "mean_resistivity_of_a_5_nm_line": {"range_across_methods_as_percent_of_their_mean": 8.4, "over_copper's_in_the_same_functional": {"r²SCAN": 1.96, "PBEsol": 1.86, "RPBE": 1.89}}, "run_times": ["relaxation of the crystal, with no result as it ran out of memory, 3 runs: 486 to 701 s each on 32 vCPUs (AMD EPYC 9755, Intel Xeon).", "r²SCAN relaxation of the crystal, with a search for lower electronic states, in the DFT code (7 atoms): 82 s on one H100.", "PBEsol relaxation of the crystal, with a search for lower electronic states, in the DFT code (7 atoms): 85 s on one H100.", "RPBE relaxation of the crystal, with a search for lower electronic states, in the DFT code (7 atoms): 71 s on one H100.", "r²SCAN phonons and phonon-limited resistivity, in the DFT code (7 atoms): 7,732 s on 32 vCPUs (AMD EPYC).", "PBEsol phonons and phonon-limited resistivity, in the DFT code (7 atoms): 7,414 s on 32 vCPUs (AMD EPYC).", "RPBE phonons and phonon-limited resistivity, in the DFT code (7 atoms): 8,575 s on 32 vCPUs (AMD EPYC 9755)."]}